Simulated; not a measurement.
{"step": "Al(C2H5)F2* → Al(C2H5)F* + F*", "face": "D0₂₃-ZrAl₃(110)", "about": "Part of a network of reactions for the thermal atomic layer deposition of ZrAl3 on itself. The slab was cut from the crystal at rev-vdW-DF2's lattice (a = 4.007, c = 17.296 Å), and is 8.6 Å thick, with its lowest 57% of atoms held and Al outermost. In rev-vdW-DF2 it had the lowest surface energy of 26 endings of 5 low-index faces that aren't polar, each in its smallest cell, at chemical potentials midway between those of the film's equilibria with its two neighbouring solids. In rev-vdW-DF2's tests of this slab with Cl, CO and an adatom, a finer k-mesh than the energies' moved an energy of adsorption by up to 0.03 eV (1.9%), a wider cell (where the site was the same) by 0.01 eV (0.7%), and more held layers by 0.05 eV (3.6%), where the percentages are of those energies' mean size. The film is taken to be this form of the crystal, though it may grow in another, or be amorphous.", "method": "Plane-wave PAW DFT in our DFT code. rev-vdW-DF2 made the structures and vibrations, from starts that learned potentials proposed, and r²SCAN+rVV10, optB88-vdW and RPBE are single points on those structures. optB88-vdW is close kin to rev-vdW-DF2, so their agreement shows little, and RPBE has no dispersion, so it binds large fragments too weakly. A star marks what is adsorbed. Each fragment is alone in its cell on a clean face, where a film that grows is crowded and rough. Energies are electronic, with no zero-point energy unless they say so. The slab is Al66Zr18, with its lowest 48 atoms held, in a cell of 1.47 nm² by 27.5 Å, with a dipole correction. Its k-mesh is 2×2 shifted for structures and 3×3 shifted for energies, which are extrapolated from a Gaussian smearing of 0.2 eV. Each energy had a search for lower electronic states. rev-vdW-DF2's also tested for a magnet, and the other methods have spin only where it found one. Wavenumbers are with the slab held still, so by the reduced mass the stretch of a bond to one of its atoms is too low, by up to about half where that atom is much the lighter. Reactants and products are each at their lowest found, and apart, from runs that aren't among those timed here. Free molecules and solids were relaxed in rev-vdW-DF2 too, in cells and meshes of their own, and each method has one cutoff for them and the slab. Atoms count as bonded within 1.22 times the sum of their covalent radii plus 0.1 Å, and hollows of different stacking aren't told apart.", "search": "The learned potential PET-MAD began 18 scans and 40 guesses with the bonds half made, and refined the lowest, which it also tried at 24 other places. Another learned potential climbed from 32 copies of the lowest tops. DFT tried 3 of the lowest paths, and a lower one may exist. Moves between sites and conformers are taken to be faster than the step. One calculator jumped between all these structures, which is the likely cause of any warning on its trajectory's energy.", "known_errors": ["Against 15 barriers of small molecules on Ru, Rh, Ir and NiAl, derived from measurements (three are those of functionals that match molecular beams, one of them RPBE), the mean absolute error was 0.41 eV (46% of the mean size) in rev-vdW-DF2, 0.50 (55%) in r²SCAN+rVV10, 0.35 (39%) in optB88-vdW and 0.16 (18%) in RPBE. On average rev-vdW-DF2 put the 7 from the gas 0.56 eV (77%) too low, the 5 splittings on the surface 0.29 eV (31%) too low and the 3 recombinations 0.28 eV (22%) too high. In rev-vdW-DF2, 29 differences between them of over 0.2 eV (0.87 on average) were 58% off, and 86% had the right sign. So rev-vdW-DF2 missed our pass mark (0.2 eV and 25%, with differences under 50% off and 85% right in sign). RPBE met it. Trends between faces are barely tested. No measured case had a halogen, a precursor or a large ligand, or was on Mo or a silicide.", "In all 26 whole reactions that were checked against tabulated enthalpies (of metal halides, carbonyls and RuO₄), all four methods put the way from the gaseous precursor to the film too far uphill, by a mean 1.6 to 1.9 eV a molecule (47% to 57% of the mean size). Their spread doesn't show this error, and how it's shared among the steps is unknown.", "A random 162 steps were searched again on PET-MAD alone, about three times as hard and from another seed. In rev-vdW-DF2 its top was over 0.1 eV lower (about 14% of a typical barrier) in 24, and that much higher in 11. Only 10 of the lower ones were converged saddles that lead to the products, and those were at most 0.5 eV lower.", "As a test of the program alone, VASP made r²SCAN+rVV10 single points on the same structures for 1099 steps of smaller fragments without spin. Its barriers differed from our DFT code's by a mean 0.004 eV (0.6% of their mean size), and by at most 0.03."], "outcome": "The top is a saddle that was converged on DFT's forces, with a negative curvature along its mode. DFT relaxations from its two sides gave the structures before and after it. Those could stop at 0.05 eV/Å, so either may be a shelf and no true minimum.", "top_above_the_reactants_eV": {"rev-vdW-DF2": 0.45, "r²SCAN+rVV10": 0.54, "optB88-vdW": 0.47, "RPBE": 0.37, "range": "0.17 eV, 37% of their mean size (0.09 eV without RPBE)"}, "top_above_the_free_molecule_eV": {"rev-vdW-DF2": -1.62, "r²SCAN+rVV10": -1.79, "optB88-vdW": -1.63, "RPBE": -0.93, "range": "0.86 eV, 58% of their mean size (0.17 eV without RPBE)", "signs": "agree"}, "reaction_energy_eV": {"rev-vdW-DF2": 0.24, "r²SCAN+rVV10": 0.29, "optB88-vdW": 0.28, "RPBE": 0.19, "range": "0.10 eV, 40% of their mean size (0.05 eV without RPBE)", "signs": "agree"}, "rates": {"about": "By transition-state theory, at kT/h over the highest in free energy of the top and the two sides, with no tunnelling, diffusion or count of equivalent paths. Where two fragments meet, a constant is per site, and is to be multiplied by both coverages. The adsorbate's atoms vibrate harmonically on a rigid slab, with imaginary modes and those under 50 cm⁻¹ raised to that, which understates the entropy of what is loosely bound.", "°C": [200, 300, 400], "forward": {"rev-vdW-DF2_zero_point_change_to_the_top_eV": -0.02, "rev-vdW-DF2_prefactor_over_the_top_at_300_°C_per_s": "9.8e+12", "log10_rate_constant_per_s": {"rev-vdW-DF2": [8.3, 9.2, 9.8], "r²SCAN+rVV10": [7.4, 8.4, 9.1], "optB88-vdW": [8.1, 9.0, 9.6], "RPBE": [9.3, 10.0, 10.4], "range": [1.9, 1.6, 1.3], "range_without_RPBE": [0.9, 0.8, 0.7]}}, "backward": {"rev-vdW-DF2_zero_point_change_to_the_top_eV": -0.01, "rev-vdW-DF2_prefactor_over_the_top_at_300_°C_per_s": "4.8e+12", "log10_rate_constant_per_s": {"rev-vdW-DF2": [10.4, 10.9, 11.1], "r²SCAN+rVV10": [10.1, 10.5, 10.9], "optB88-vdW": [10.7, 11.0, 11.3], "RPBE": [10.9, 11.2, 11.4], "range": [0.8, 0.7, 0.5], "range_without_RPBE": [0.6, 0.5, 0.4]}}, "from_the_gas": {"about": "Of an ideal gas that is trapped at every collision, and then either leaves or takes this step, on 15 sites a nm².", "collisions_per_site_and_s_at_10_Pa": [8300.0, 7600.0, 7000.0], "log10_chance_per_collision": {"rev-vdW-DF2": [0.0, 0.0, 0.0], "r²SCAN+rVV10": [0.0, 0.0, 0.0], "optB88-vdW": [0.0, 0.0, 0.0], "RPBE": [0.0, 0.0, 0.0], "range": [0.0, 0.0, 0.0], "range_without_RPBE": [0.0, 0.0, 0.0]}}}, "in_rev-vdW-DF2": {"apart": {"Al(C2H5)F2*": "Al to 3 Al and 1 Zr; F to 1 Al (×2)", "Al(C2H5)F*": "Al to 4 Al and 1 Zr; F to 1 Al", "F*": "F to 2 Al"}, "along_the_path": {"before": {"eV_against_the_top_on_the_structures_mesh": -0.44, "parting_Al1–F9_Å": 1.87, "bonded": "Al to 4 Al and 1 Zr; F to 1 Al (×2)"}, "top": {"eV_against_the_top_on_the_structures_mesh": 0.0, "parting_Al1–F9_Å": 3.24, "bonded": "Al to 3 Al and 1 Zr; F to 1 Al (×2)"}, "after": {"eV_against_the_top_on_the_structures_mesh": -0.21, "parting_Al1–F9_Å": 3.73, "bonded": "Al to 3 Al and 1 Zr; F to 2 Al; F to 1 Al"}}, "at_the_top": {"bonds_to_the_slab_Å": {"Al1–Zr(s)": [2.8], "Al1–Al(s)": [2.83, 2.9, 3.04], "F9–Al(s)": [1.74], "F10–Al(s)": [1.87]}, "own_bonds_Å": {"Al1–C2": 1.97, "C2–C5": 1.53, "Al1–F10": 1.87}, "bader_charge_e": -1.44, "bader_charges_e": {"Al1": 1.16, "C2": -0.66, "C5": 0.03, "F9": -0.92, "F10": -0.97}, "work_function_eV": {"clean": 4.21, "with_it": 4.34}, "d_band_centre_of_the_bonded_atoms_when_clean_eV": 1.24, "largest_move_of_a_slab_atom_Å": 0.17, "wavenumbers_cm-1": "83i 26 77 84 99 111 121 164 192 224 266 342 443 497 572 592 895 930 997 1166 1212 1360 1391 1429 1452 2898 2908 2941 2958 2973", "structure_Å": "Al1 0.00 0.00 1.31; C2 0.70 0.21 3.14; H3 0.35 -0.68 3.69; H4 0.17 1.06 3.59; C5 2.21 0.37 3.30; H6 2.77 -0.49 2.88; H7 2.58 1.27 2.78; H8 2.51 0.46 4.35; F9 0.18 -3.22 1.60; F10 -1.85 0.04 1.60; Zr(s) 0.32 -0.25 -1.47; Al(s) 0.88 -2.66 0.12; Al(s) -2.40 0.25 -0.18; Al(s) -0.26 2.38 -0.33"}}, "notes": ["No barrier was sought between the gas and its adsorbed state."], "run_times": ["a search for a fragment's poses with the learned potential PET-MAD (94 atoms): 639 s on 16 vCPUs (AMD EPYC).", "a search for a step's saddles with the learned potential PET-MAD (94 atoms): 1,088 s on 16 vCPUs (AMD EPYC).", "rev-vdW-DF2 search for a saddle and its ends in our DFT code, with the learned potential PET-MAD choosing the steps (94 atoms): 716 s on 16 vCPUs (Intel Xeon).", "rev-vdW-DF2 relaxation of a slab in our DFT code (84 atoms): 34 s on 16 vCPUs (Intel Xeon).", "rev-vdW-DF2 single point on a slab in our DFT code, with a search for lower electronic states, 3 runs (84 to 94 atoms): 20 to 824 s each on 16 vCPUs (AMD EPYC, Intel Xeon).", "r²SCAN+rVV10 single point on a slab in our DFT code, with a search for lower electronic states, 2 runs (84 to 94 atoms): 112 to 296 s each on 16 vCPUs (AMD EPYC, Intel Xeon).", "optB88-vdW single point on a slab in our DFT code, with a search for lower electronic states, 2 runs (84 to 94 atoms): 63 to 71 s each on 16 vCPUs (AMD EPYC).", "RPBE single point on a slab in our DFT code, with a search for lower electronic states, 2 runs (84 to 94 atoms): 29 to 30 s each on 16 vCPUs (AMD EPYC).", "searches for saddles and their ends with a learned potential, and not DFT (94 atoms): 34 s on one shared H100.", "rev-vdW-DF2 force constants of an adsorbate by finite differences in our DFT code, 2 runs (94 atoms): 648 to 715 s each on 16 vCPUs (Intel Xeon)."]}